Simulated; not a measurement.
{"formula": "CuAlTeSe", "space_group": "Cc", "property": "quasiparticle band gap", "method": {"name": "G₀W₀ from r²SCAN with the DFT code's correction for the incomplete basis, without phonons or spin–orbit coupling, but for the values that name the coupling", "program": "The DFT code, with the basis correction from", "known_error": "In our tests on 40 compounds of Cu, G₀W₀ from r²SCAN with the basis correction and the self-energy's diagonal alone missed 26 measured band gaps by 0.3 eV on average (by 14% in the median) and by 0.8 at worst, and was too wide in 6 and too narrow in 20. It lay from 0.19 eV below to 0.78 eV above the 14 measured optical gaps, which excitons can lower, and differed from them by 7% in the median. Spin–orbit coupling was included in those tests."}, "notes": ["For the gap with spin–orbit coupling, each band edge is moved as the coupling moves it in r²SCAN."], "structure": {"cell": {"a": 8.228, "b": 8.225, "c": 7.037, "beta": 124.99}, "sites": [["Cu", "4a", 0, 0.1375, 0], ["Al", "4a", 0.0245, 0.3869, 0.499], ["Te", "4a", 0.1355, 0.1218, 0.7498], ["Se", "4a", 0.1385, 0.3758, 0.2491]], "relaxed_in": "r²SCAN", "starting_structure": "a calculated one from the Open Quantum Materials Database"}, "values": {"band_gap_eV": 2.33, "gap_type": "direct", "valence_top_at": "Γ", "conduction_bottom_at": "Γ", "least_direct_gap_eV": 2.33, "numerical_error_eV": 0.25, "quasiparticle_weight_at_valence_top": 0.73, "quasiparticle_weight_at_conduction_bottom": 0.79, "gap_between_the_same_states_in_r²SCAN_eV": 1.51, "gap_between_the_same_states_with_bare_exchange_eV": 10.0, "band_gap_with_spin_orbit_eV": 2.27, "least_direct_gap_with_spin_orbit_eV": 2.27}, "ground_state": {"method": "r²SCAN", "program": "dft", "energy_above_hull_meV_per_atom": 16, "band_gap_eV": 1.51, "band_gap_with_spin_orbit_eV": 1.46, "magnetic_order": "none"}, "notes_on_the_results": {"notes": ["On 32 k-points, with the screening and the empty bands cut off at 100 eV, G₀W₀'s gap is an unconverged 1.92 eV between the final edge states. Extrapolating the mesh, from 16 and 32 points, changes that by +0.04 eV. The DFT code's own correction for the incomplete basis, taken from two further runs on that finer mesh, one without it and one with it and with the program's own choice of bands and screening cutoff, changes it by +0.36 eV. The numerical error is about ±0.25 eV, mostly from the basis. The basis's share of that error isn't measured for this crystal, but is taken as 40% of the correction, and at least 0.25 eV.", "The compact d levels of Cu converge very slowly with the basis in GW, so where they form a band edge, the gap rests on the DFT code's correction for that basis, and may be off by a few tenths of an eV.", "As is usual, this G₀W₀ takes only the self-energy's diagonal, and linearises the quasiparticle equation. The weights Z are from the runs without the basis correction.", "The DFT code gives the quasiparticle levels and their correction for the basis, and our own scripts extrapolate them in k-points and interpolate them onto a denser mesh of k-points."]}, "run_times": {"this_property": ["G₀W₀@r²SCAN quasiparticle energies with their ground state (8 atoms, 16 k-points, 497 bands, 100 eV screening cutoff): 33 s on 4 vCPUs (AMD EPYC).", "G₀W₀@r²SCAN quasiparticle energies with their ground state (8 atoms, 32 k-points, 497 bands, 100 eV screening cutoff): 22 s on 16 vCPUs (AMD EPYC).", "r²SCAN single point with band energies (8 atoms, 60 k-points, bands at 12 k-points): 10 s on 4 vCPUs (AMD EPYC).", "G₀W₀@r²SCAN quasiparticle energies without the basis correction, with their ground state (8 atoms, 32 k-points, 497 bands, 100 eV screening cutoff): 43 s on 4 vCPUs (Intel Xeon).", "G₀W₀@r²SCAN quasiparticle energies with the basis correction, with their ground state (8 atoms, 32 k-points, 316 bands, 101 eV screening cutoff): 40 s on 4 vCPUs (Intel Xeon).", "r²SCAN+SOC single point with band energies (8 atoms, 60 k-points, with a search for the band edges over many further k-points): 16 s on 16 vCPUs (AMD EPYC).", "Together these used 19 vCPU-minutes."]}}